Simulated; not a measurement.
{"formula": "Na7BiO6", "space_group": "C2/m", "property": "relaxed structure and formation energy", "method": {"name": "r²SCAN", "program": "dft", "known_error": "On oxides and halides in our tests, it missed measured formation enthalpies by 0.07 eV per atom and volumes by 1% on average. Its competing phases and elements may have used any of our builds. Put on one zero, their energies agreed within 0.13 meV per atom in nine of ten, but about one magnetic run in fifty ended in another state."}, "notes": ["The values with spin–orbit coupling rest on a further run, with no atom moved. All the others leave it out. In our tests on four compounds of Pb, formation energies lay 0.12 eV per atom below measured enthalpies on average without the coupling, and 0.03 below with it.", "The hull is built from a list of measured and predicted phases of these elements, in the same method. Most of those were relaxed by a learned potential and then loosely by DFT, which in a few left the potential's cell as it was.", "Without spin–orbit coupling, which lowers free atoms of Tl, Pb, Bi and Po, the cohesive energy is too high.", "A label such as Na1 counts that element's sites, in the structure's order.", "The formation energy is relative to bcc Na, rhombohedral Bi and O₂ molecules.", "The gap in r²SCAN is typically 20 to 30% too narrow, by our tests."], "values": {"formation_energy_eV_per_atom": -1.461, "energy_above_hull_meV_per_atom": 15, "cohesive_energy_eV_per_atom": 3.38, "band_gap_eV": 1.75, "gap_is_direct": false, "least_direct_gap_eV": 1.8, "density_g_per_cm3": 4.02, "volume_Å3_per_atom": 13.76, "magnetic_order": "none", "formation_energy_with_spin_orbit_eV_per_atom": -1.429, "band_gap_with_spin_orbit_eV": 1.78, "least_direct_gap_with_spin_orbit_eV": 1.82, "dimensions_of_bonding": 3, "is_polar": false, "nearest_neighbours_Å": {"Bi–O": 2.15, "Na–O": 2.29}, "neighbours": {"Na1": "4 O at 2.32 Å [NaO₄ square, angles 83 to 97°]", "Na2": "5 O (2 at 2.35, 1 at 2.39 and 2 at 2.40 Å) [distorted NaO₅ square pyramid]", "Na3": "4 O at 2.29 to 2.35 Å [NaO₄, with angles of 85 to 134°]", "Bi": "6 O (4 at 2.15 and 2 at 2.18 Å) [BiO₆ octahedron]", "O1": "1 Bi at 2.18 Å and 5 Na (2 at 2.29, 2 at 2.32 and 1 at 2.39 Å)", "O2": "1 Bi at 2.15 Å and 5 Na at 2.30 to 2.40 Å"}, "shortest_distances_of_other_pairs_Å": {"Na–Na": 2.76, "Na–Bi": 2.91}, "lowest_mixture_of_other_formulas": [{"formula": "Na5BiO5", "space_group": "C2/m", "share_of_atoms": 0.786, "formation_energy_eV_per_atom": -1.508, "structure_is_from": "the Materials Project"}, {"formula": "Na2O", "space_group": "Fm-3m", "share_of_atoms": 0.214, "formation_energy_eV_per_atom": -1.356, "structure_is_from": "the Materials Project"}], "energy_above_that_mixture_meV_per_atom": 15}, "structure": {"cell": {"a": 11.328, "b": 6.496, "c": 6.102, "beta": 120.94}, "sites": [["Na", "2a", 0, 0, 0], ["Na", "4i", 0.2344, 0, 0.9682], ["Na", "8j", 0.134, 0.2563, 0.5334], ["Bi", "2b", 0, 0.5, 0], ["O", "4i", 0.2986, 0, 0.6517], ["O", "8j", 0.0731, 0.2679, 0.8478]], "relaxed_in": "r²SCAN", "before_relaxation": {"source": "a guess, made by putting other elements into another crystal's structure, and relaxing or resizing it with learned potentials", "space_group": "P1", "cell": {"a": 6.081, "b": 6.453, "c": 6.535, "alpha": 119.52, "beta": 90.54, "gamma": 117.26}, "sites": [["Na", "1a", 0, 0, 0], ["Na", "1a", 0.0018, 0.0002, 0.5189], ["Na", "1a", 0.2328, 0.8091, 0.1625], ["Na", "1a", 0.2382, 0.7421, 0.6311], ["Na", "1a", 0.466, 0.5457, 0.7914], ["Na", "1a", 0.4682, 0.549, 0.2779], ["Na", "1a", 0.7359, 0.2648, 0.3921], ["Bi", "1a", 0.7348, 0.2751, 0.898], ["O", "1a", 0.0324, 0.4239, 0.2043], ["O", "1a", 0.0315, 0.4247, 0.7415], ["O", "1a", 0.4377, 0.1257, 0.0533], ["O", "1a", 0.4385, 0.1248, 0.5903], ["O", "1a", 0.6828, 0.8637, 0.6936], ["O", "1a", 0.7839, 0.6857, 0.103]]}}, "notes_on_the_results": {"notes": ["DFT reaches this structure both by itself and after a learned potential has taken the relaxation's first steps. No distortion of lower symmetry was looked for, except any that an order of spins or orbitals brings, so the crystal may be unstable against one.", "The crystal's relaxation began in space group P1 with 14 atoms in the primitive cell, and ended within 0.03 Å of the higher symmetry of space group C2/m.", "Through its 4 O, Na1 shares edges with 2 Na and 2 Bi, and corners with 12 Na (Na–O–Na 90 to 135°). Through its 5 O, Na2 shares a face with 1 Bi, edges with 5 Na, and corners with 10 Na (Na–O–Na 80 to 136°) and 2 Bi. Through its 4 O, Na3 shares edges with 3 Na and 1 Bi, and corners with 10 Na (Na–O–Na 80 to 140°) and 2 Bi. Through its 6 O, Bi shares faces with 2 Na, edges with 6 Na, and corners with 12 Na.", "No other structure of this formula was found to lie lower.", "No moments survive from a start with parallel spins.", "The band gap is indirect, from the zone-boundary point k = (1, 0, 0) to Γ. The least direct gap lies at Γ. Here k is in the reciprocal axes of the conventional cell."]}, "run_times": {"relaxation_and_ground_state": ["The learned potential PET-MAD, first guess at the structure, which DFT may not use (14 atoms): 11 s on 4 vCPUs (Intel Xeon).", "r²SCAN single point, 3 runs (14 atoms): from 11 s (36 k-points) to 39 s (48 k-points, spin-polarised) on 4 vCPUs (Intel Xeon), summing to 86 s.", "r²SCAN relaxation, 3 runs (14 atoms): from 9 s (36 k-points, 5 steps) to 16 s (6×6×6 k-mesh, 2 steps) on 16 vCPUs (Intel Xeon), summing to 35 s.", "r²SCAN single point with band energies (14 atoms, 48 k-points, bands at 228 k-points): 14 s on 16 vCPUs (Intel Xeon).", "r²SCAN single point with band energies (14 atoms, 48 k-points, bands at 29 k-points): 16 s on 4 vCPUs (Intel Xeon).", "r²SCAN+SOC single point with band energies (14 atoms, 36 k-points, bands at 14 k-points): 15 s on 16 vCPUs (Intel Xeon).", "Together these used 25 vCPU-minutes."]}}